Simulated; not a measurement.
{"material": "Pnma NiGe(001) on Pm-3m TbMg(100)", "family": "joints between two conductors", "design": {"substrate": "TbMg", "film": "NiGe", "fit": 1}, "method": "One abrupt interface between two stoichiometric slabs in vacuum, at 0 K, with the film strained to the substrate. Indices are on the axes of each space group's standard setting. Each crystal was relaxed beforehand in r²SCAN+rVV10 in VASP. The learned potential PET-MAD ranked its faces and endings, and with D3 chose the arrangement, and but for magnetic metals and some other magnets set the film's thinning and inner displacements and each slab's far face, which DFT holds as they are. r²SCAN+rVV10 in our DFT code (PAW, 480 eV, dipole correction) relaxed up to 6 Å on each side of the interface, and the same atoms of each slab alone, for up to three pairs of endings. The values are those of the pair with the highest work of separation less the cost of its two cuts, which is the potential's less what the bare slabs gain in DFT.", "check_against_measurements": {"summary": "The works were compared with published values for 30 pairs. The 6 pairs of solid elements, whose values rest on estimated surface energies, were 0.27 J/m² off (root mean square), but the 24 of a metal on a carbide, nitride or boride, mostly measured as liquid drops and then raised by 28% (the median by which the solid metals' calculated surface energies exceed their liquids' measured surface tensions), were 1.3 J/m² too high on average, and their differences hardly beat predicting none (1.15 against 1.26 J/m²). The work functions of 41 faces, nearly all of elements, were 0.31 eV off, and 0.11 eV too low on average. Works between other compounds, and the distance, are unchecked. About a fifth of the library was added after this comparison: most of its magnets, ordered alloys and semimetals, every crystal of over 24 atoms, and those with Pr, Nd or a noble gas.", "properties": {"work of separation": {"bar": "missed, with an error in a change of 1.18 J/m², against a bar of 0.45 and 1.44 for predicting no change", "least_change_taken_as_resolved": "1.45 J/m²"}, "contact potential": {"bar": "missed, with an error in a change of 0.41 eV, against a bar of 0.30 and 0.82 for predicting no change", "least_change_taken_as_resolved": "0.45 eV"}}}, "known_limit": "Where our DFT code holds a lanthanide's 4f shell in the core, it uses pslibrary's PAW files with an added f projector. That projector was set by agreement with VASP, so a repeat in VASP isn't wholly independent.", "warnings": ["The 4f electrons of Tb are held in the core, as for a trivalent atom, by pslibrary's PAW files with an added f projector that was set by agreement with VASP.", "Nothing tests how far the two crystals would react in time, or whether this interface could be grown. Other faces, endings or oxygen contents can give very different values."], "caution": "Some of these results are doubtful; see the notes after them.", "substrate": {"formula": "TbMg", "space_group": "Pm-3m", "lattice_lengths_A": [3.788, 3.788, 3.788], "face": "(100)", "cells_in_the_ending": 1, "outer_planes_before_relaxing": "Tb, Mg at 1.9 Å", "on_the_relaxed_bare_face": "each element's outermost atom lies at a depth of 0.0 Å for Tb and 1.8 Å for Mg", "bare_work_function_eV": 2.92}, "film": {"formula": "NiGe", "space_group": "Pnma", "lattice_lengths_A": [5.315, 3.426, 5.777], "face": "(001)", "cells_in_the_ending": 1, "outer_planes_before_relaxing": "Ge, Ni at 0.6 Å, Ni at 1.3 Å, Ge at 1.9 Å", "on_the_relaxed_bare_face": "each element's outermost atom lies at a depth of 0.0 Å for Ge and 0.5 Å for Ni", "note": "The lattice lengths are the unstrained crystal's, and the bare levels the strained film's.", "bare_work_function_eV": 4.42}, "fit": "3 cells of NiGe(001) on 4 of TbMg(100), with [100] along [011], in 57.4 Å² and 80 atoms; the film is strained by +4.3% and +0.8% in the plane and −3.2% along its normal", "values": {"work_of_separation_J_per_m2": 3.57, "shortest_distance_across_A": 2.74, "contact_potential_eV": 1.5}, "standard_errors": {}, "definitions": {"work_of_separation_J_per_m2": "The energy to part the interface into two relaxed slabs, with the film still strained.", "shortest_distance_across_A": "The shortest distance between an atom of the substrate and one of the film.", "contact_potential_eV": "The film's work function less the substrate's, on the bare faces that join."}, "search": ["the learned potential PET-MAD, with D3's dispersion, relaxed 32 placings of 2 pairs of endings, and has a work of separation of 3.58 J/m² for this one", "TbMg ends, before relaxing and in one cell of its face, in Tb, Mg at 1.9 Å", "NiGe ends, before relaxing and in one cell of its face, in Ge, Ni at 0.6 Å, Ni at 1.3 Å, Ge at 1.9 Å", "the potential has no spin, and was given Y in place of Tb"], "other_endings": ["in the same DFT with TbMg ending in Mg, Tb at 1.9 Å, which ranks 1.16 J/m² behind: contact potential +0.83 eV and work of separation 2.41 J/m², with a bare work function of 3.58 eV for TbMg and Ni–Mg nearest across (its joined cell's furthest atom, of Ge, moved 2.20 Å; less sure, for a rearranged joined cell and the start of a reaction or of mixing)"], "bonding": "shortest distance across 2.74 Å (Ge–Tb, the film's atom first); contacts within 1.17 times their covalent radii and 0.7 Å of both atoms' shortest: Ge–Tb 24.4 per nm² at 2.74–3.35 Å, Ni–Tb 24.4 per nm² at 2.80–3.47 Å, Ge–Mg 1.7 per nm² at 2.88 Å", "structure": {"cell_A": [[3.788, 3.788, 0.0], [-7.577, 7.577, 0.0], [0.0, 0.0, 38.4]], "symbols": "Mg Tb Mg Tb Mg Tb Mg Tb Mg Tb Mg Tb Mg Tb Mg Tb Mg Tb Mg Tb Mg Tb Mg Tb Mg Tb Mg Tb Mg Tb Mg Tb Ge Ni Ni Ge Ge Ni Ni Ge Ge Ni Ni Ge Ge Ni Ni Ge Ge Ni Ni Ge Ge Ni Ni Ge Ge Ni Ni Ge Ge Ni Ni Ge Ge Ni Ni Ge Ge Ni Ni Ge Ge Ni Ni Ge Ge Ni Ni Ge", "substrate_atoms": 32, "positions_from_the_learned_potential_A": [[-1.89, 5.68, 6.74], [-0.0, 7.58, 8.69], [-1.89, 5.68, 10.61], [-3.79, 3.79, 12.49], [-1.89, 5.68, 14.39], [-0.02, 7.56, 16.2], [-1.93, 5.65, 17.99], [-0.05, 7.53, 19.73], [-1.89, 9.47, 6.74], [-3.79, 7.58, 8.69], [-5.68, 5.68, 10.61], [-3.79, 7.58, 12.49], [-1.89, 9.47, 14.39], [-3.81, 7.59, 16.32], [-5.75, 5.76, 18.23], [-3.58, 7.37, 20.36], [-5.68, 9.47, 6.74], [3.79, 3.79, 8.69], [-5.68, 9.47, 10.61], [0.0, 0.0, 12.49], [1.89, 1.89, 14.39], [0.01, 0.01, 16.3], [1.92, 1.92, 18.34], [0.04, 0.06, 20.42], [1.89, 5.68, 6.74], [-0.0, 3.79, 8.69], [-1.89, 1.89, 10.61], [0.0, 3.79, 12.49], [1.89, 5.68, 14.39], [0.01, 3.78, 16.32], [-1.82, 1.84, 18.23], [-0.2, 4.0, 20.36], [-4.15, 8.48, 31.66], [1.12, 1.13, 31.19], [2.95, 2.96, 30.66], [-6.05, 6.59, 30.24], [1.77, 1.78, 29.0], [-3.43, 9.21, 28.56], [-5.34, 7.3, 27.9], [3.62, 3.63, 27.35], [-4.12, 8.44, 26.29], [1.04, 1.05, 25.83], [2.97, 2.98, 25.17], [-6.09, 6.53, 24.53], [1.75, 1.76, 23.74], [-3.58, 9.32, 22.79], [-5.47, 7.46, 22.44], [1.96, 1.97, 21.16], [0.9, 3.43, 31.66], [-1.41, 3.65, 31.19], [0.42, 5.48, 30.66], [-1.0, 1.54, 30.24], [-0.76, 4.3, 29.0], [1.62, 4.16, 28.56], [-0.29, 2.24, 27.9], [1.1, 6.16, 27.35], [0.86, 3.46, 26.29], [-1.56, 3.58, 25.62], [0.37, 5.47, 25.08], [-1.05, 1.5, 24.53], [-0.72, 4.33, 23.35], [1.74, 4.0, 22.79], [-0.13, 2.12, 22.44], [1.5, 6.05, 21.52], [-1.63, 5.96, 31.66], [-3.93, 6.18, 31.19], [-2.1, 8.01, 30.66], [-3.52, 4.07, 30.24], [-3.29, 6.83, 29.0], [-0.9, 6.69, 28.56], [-2.82, 4.77, 27.9], [-1.43, 8.68, 27.35], [-1.64, 5.94, 26.26], [-4.01, 6.03, 25.62], [-2.12, 7.96, 25.08], [-3.58, 4.0, 24.31], [-3.24, 6.86, 23.35], [-0.9, 6.67, 22.5], [-2.79, 4.79, 22.16], [-1.54, 9.09, 21.51]], "relaxed_positions_A": [[-1.89, 5.68, 6.74], [-0.0, 7.58, 8.69], [-1.89, 5.68, 10.61], [-3.79, 3.79, 12.49], [-1.89, 5.68, 14.39], [-0.03, 7.55, 16.18], [-1.96, 5.61, 17.97], [-0.1, 7.48, 19.75], [-1.89, 9.47, 6.74], [-3.79, 7.58, 8.69], [-5.68, 5.68, 10.61], [-3.79, 7.58, 12.49], [-1.89, 9.47, 14.39], [-3.8, 7.58, 16.31], [-5.75, 5.75, 18.21], [-3.55, 7.35, 20.38], [-5.68, 9.47, 6.74], [3.79, 3.79, 8.69], [-5.68, 9.47, 10.61], [0.0, 0.0, 12.49], [1.89, 1.89, 14.39], [0.01, 0.02, 16.27], [1.93, 1.94, 18.32], [0.04, 0.05, 20.44], [1.89, 5.68, 6.74], [-0.0, 3.79, 8.69], [-1.89, 1.89, 10.61], [0.0, 3.79, 12.49], [1.89, 5.68, 14.39], [0.0, 3.78, 16.31], [-1.83, 1.83, 18.21], [-0.23, 4.03, 20.38], [-4.13, 8.5, 31.67], [1.14, 1.14, 31.21], [2.97, 2.97, 30.68], [-6.03, 6.61, 30.26], [1.79, 1.79, 29.02], [-3.41, 9.23, 28.57], [-5.32, 7.31, 27.92], [3.64, 3.65, 27.37], [-4.1, 8.47, 26.3], [1.05, 1.06, 25.86], [2.98, 2.99, 25.16], [-6.05, 6.58, 24.54], [1.74, 1.74, 23.75], [-3.56, 9.32, 22.85], [-5.45, 7.46, 22.43], [1.97, 1.97, 21.2], [0.92, 3.44, 31.67], [-1.39, 3.67, 31.21], [0.44, 5.5, 30.68], [-0.98, 1.55, 30.26], [-0.74, 4.32, 29.02], [1.64, 4.18, 28.57], [-0.27, 2.26, 27.92], [1.12, 6.17, 27.37], [0.88, 3.48, 26.3], [-1.57, 3.59, 25.64], [0.4, 5.47, 25.08], [-1.01, 1.53, 24.54], [-0.74, 4.35, 23.35], [1.74, 4.02, 22.85], [-0.12, 2.14, 22.43], [1.53, 6.03, 21.51], [-1.61, 5.97, 31.67], [-3.91, 6.19, 31.21], [-2.08, 8.02, 30.68], [-3.5, 4.08, 30.26], [-3.27, 6.84, 29.02], [-0.88, 6.7, 28.57], [-2.8, 4.78, 27.92], [-1.41, 8.7, 27.37], [-1.61, 5.97, 26.28], [-3.99, 6.02, 25.64], [-2.11, 7.98, 25.08], [-3.54, 4.04, 24.29], [-3.23, 6.85, 23.35], [-0.89, 6.69, 22.52], [-2.78, 4.8, 22.12], [-1.56, 9.12, 21.5]], "largest_force_eV_per_A": 0.019}, "notes_on_the_results": {"warnings": ["The joined cell has rearranged, moving an atom of Ge in NiGe by 2.4 Å, and another search could end elsewhere."]}, "run_times": ["structure search with the learned potential PET-MAD and D3 (80 atoms): 183 s on 16 vCPUs (AMD EPYC).", "r²SCAN+rVV10 relaxation of a slab in our DFT code, 5 runs (32 to 80 atoms): 19 to 297 s each on 16 vCPUs (AMD EPYC).", "r²SCAN+rVV10 single point of a slab in our DFT code, 5 runs (32 to 80 atoms): 19 to 227 s each on 16 vCPUs (AMD EPYC)."]}